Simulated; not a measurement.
{"formula": "Rb3Tb3ZrS8", "space_group": "R-3m", "property": "effective masses", "method": {"name": "r²SCAN+rVV10 without spin–orbit coupling or phonons, as the bare bands' conductivity masses, averaged over each edge's carriers at 300 K", "program": "Our DFT code and BoltzTraP2 26.3.1", "known_error": "We have no test with 4f electrons in the core, and in our tests against HSE06 with spin–orbit coupling, r²SCAN's mean masses were 8% off for the electrons of 12 semiconductors and 13% off for the holes of nine, which were mostly too light."}, "notes": ["A carrier's mass is the harmonic mean over directions.", "The distance to the next band is the least at one k-point, among the states within 0.1 eV of the edge.", "Real 4f levels, which are left out, can lie within the gap, and then take the place of a band edge.", "Spin–orbit coupling splits a degenerate valence top, and can make the holes' density-of-states mass lighter.", "The remaining notes are on the crystal's structure and ground state.", "Tb is calculated as trivalent, with its 4f electrons held in the core, so their moment and levels are left out. Its PAW file is pslibrary's, regenerated with an added f projector that was set by agreement with VASP.", "The gap in r²SCAN+rVV10 is usually too narrow, but the 4f levels that are left out, above all Pr's and Tb's, can really lie inside a wide gap, and make the real one narrower still."], "values": {"electron_mass_mₑ": 0.73, "electron_masses_by_direction_mₑ": {"in the ab plane": 0.59, "along c": 1.4}, "electron_density_of_states_mass_mₑ": 0.73, "effective_density_of_conduction_states_at_300_K_per_cm3": 1.6e+19, "conduction_bottom_at": "Γ", "distance_to_the_next_conduction_band_eV": 0.19, "hole_mass_mₑ": 0.87, "hole_masses_by_direction_mₑ": {"in the ab plane": 0.6, "along c": 10}, "hole_density_of_states_mass_mₑ": 2.0, "effective_density_of_valence_states_at_300_K_per_cm3": 7.3e+19, "valence_top_at": "Γ", "distance_to_the_next_valence_band_eV": 0.0}, "structure": {"cell": {"a": 7.926, "c": 23.209}, "sites": [["Rb", "9d", 0.5, 0, 0.5], ["Tb", "9e", 0.5, 0, 0], ["Zr", "3a", 0, 0, 0], ["S", "6c", 0, 0, 0.2687], ["S", "18h", 0.1581, 0.8419, 0.0622]], "relaxed_in": "r²SCAN+rVV10", "starting_structure": "a calculated one from the Alexandria database"}, "ground_state": {"method": "r²SCAN+rVV10", "program": "our DFT code", "energy_above_hull_meV_per_atom": 2, "magnetic_order_without_4f_moments": "none"}, "notes_on_the_results": {"notes": ["Two bands meet at the valence top, to within 5 meV."]}, "run_times": {"this_property": ["Our DFT code, r²SCAN+rVV10 single point with band energies, 5 runs (15 atoms, 25 k-points): from 4 s (bands at 24 k-points) to 47 s (bands at 320 k-points) on 16 vCPUs, summing to 2.0 min.", "Our DFT code, r²SCAN+rVV10 single point with band energies (15 atoms, 25 k-points, bands at 6 k-points): 25 s on 4 vCPUs (Intel Xeon).", "BoltzTraP2, band interpolation and Boltzmann transport (15 atoms, 6 bands, 206 irreducible k-points): 12 s on 4 vCPUs (AMD EPYC).", "Together these used 35 vCPU-minutes."]}}